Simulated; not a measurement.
{"film": "amorphous HfO₂", "guest": "Ru", "method": "Plane-wave PAW DFT in our DFT code, at Γ, in fixed periodic cells with one added atom of the guest. Many starts were proposed by a learned potential, and r²SCAN found every structure here, with a cutoff of 330 eV, coarse grids and a held total spin. Energies are single points at those structures, with a free spin and the program's search for lower electronic states, in r²SCAN, r²SCAN+rVV10 and PBEsol at 570 eV, and in HSE06 and DD-PBE0 at 510 eV. (The cutoffs are smooth, and the program's warnings quote their upper ends, 10% higher.) Another method may prefer another site, spin or path than r²SCAN's. DD-PBE0 is PBE0 with 1/ε∞ of exact exchange, here 0.23. A full shell with a wide gap was tested for a magnetic state only in r²SCAN. There is no spin–orbit coupling, and no thermal or zero-point term. A cell's highest filled and lowest empty Kohn–Sham levels are given where they lie at the guest, shifted for its images, which can put them outside the gap.", "cells": "The film is modelled by 6 periodic cells, with no surface, which were chosen from 12 for a low energy and a wide gap. First the learned potential PET-MAD-S 1.6 quenched them from the melt at a median rate of about 70 K/ps, with springs to keep hot anions from pairing. r²SCAN, in an earlier build of our DFT code, then aged each by keeping whichever of over 100 local disturbances lowered it, and r²SCAN+rVV10 relaxed it to zero stress. This record uses 4 of them.", "check_against_measurements": "We found no measured energy of solution or charge level to check these against. Ten ions' bonds in silica, two silicate glasses and As₂Se₃ were a mean of 3.7% from those in X-ray absorption, and mostly too long, which missed our mark of 3%. The measured ions have compensating charges nearby, which these lack, and six are in a glass of another composition.", "known_errors": "Cells scatter by a median 0.14 eV, and in 10 trials another seed's first search moved the stablest energy by a mean of 0.15 eV (each about 6% of a typical one), and at worst by 0.65 eV. In cells four times as large, 9 energies at charge +1 moved by a mean of 0.02 eV (about 1%), 16 at +2 by 0.10 eV (2%), and 10 at higher charges by 0.25 eV (5%), and at worst by 0.53 eV. About a tenth of charged sites have a potential that is centred away from the guest, and can be further off. VASP's r²SCAN, at the same structures, differed from 21 energies of solution by a mean of 0.04 eV (1.5%). A search twice as hard found a site over 0.1 eV lower for 16 of 81 charges, and ended that much higher for 3. Real films have rarer and deeper sites, and other defects, than a few small cells do, and their density may differ.", "film_alone": {"atoms_in_a_cell": {"Hf": 36, "O": 72}, "density_g_per_cm3": 9.71, "r²SCAN_permittivity_at_Γ_as_a_median_of_three_cells": {"static": 19.0, "optical": 4.43}, "gap_at_Γ_eV": {"r²SCAN": 4.46, "r²SCAN+rVV10": 4.43, "PBEsol": 3.91, "HSE06": 5.57, "DD-PBE0": 6.14}}, "definitions": "An energy of solution is that of moving one atom from its own crystal (hcp Ru, relaxed in each semilocal method on a dense mesh), or from the vacuum, to the lowest site found in a cell. Any electrons go to or from the middle of that method's gap. A real contact sets another Fermi level, and each eV higher adds the charge × 1 eV, so a negative energy needn't mean that the metal dissolves. A charge is the whole cell's, and needn't be the guest's oxidation state. Its images are corrected by Kumagai and Oba's scheme. Charges from −1 to +4 were tried. A learned potential relaxed over 100 starts in a cell, in its voids and its bonds, and at each charge r²SCAN relaxed the lowest few and some others. In cell 1 r²SCAN also started from low sites found there for Rh, Nb and V. In cell 3 r²SCAN also started from low sites found there for Ag, Sn and Zn. In cell 4 r²SCAN also started from low sites found there for In, Nb and Ti. The guest replaces no atom, so a slow reaction with the film could end lower. A charge has values only if r²SCAN leaves no loose electron, hole or spin in the film in at least half of the cells, though the film's own bonds may take up or give a pair of electrons. A level under 0 or over the gap lies in a band. Two of the film's atoms count as bonded up to 0.33 Å over their covalent radii's sum, unless both are Si, Ge, B or P and they share two or more N, O or C neighbours. A bond is listed as broken or made only if their distance also changes by over 0.5 Å, and a metal's contacts with metals, Si or Ge aren't listed.", "stablest_charge_at_mid-gap": {"r²SCAN": "+2", "r²SCAN+rVV10": "+2", "PBEsol": "+2", "HSE06": "+2", "DD-PBE0": "+2"}, "its_mean_energy_of_solution_eV": {"from_its_crystal": {"r²SCAN": 2.4, "r²SCAN+rVV10": 2.23, "PBEsol": 2.41}, "from_the_free_atom": {"r²SCAN": -3.87, "r²SCAN+rVV10": -4.44, "PBEsol": -5.36, "HSE06": -3.67, "DD-PBE0": -3.69}}, "references'_moments_μB": {"the_free_atom": 4.0}, "mean_charge_levels_over_the_valence_edge_eV": {"r²SCAN": {"+4/+3": 1.16, "+3/+2": 1.59, "+2/0": 2.54, "0/−1": 3.67}, "r²SCAN+rVV10": {"+4/+3": 1.15, "+3/+2": 1.59, "+2/0": 2.53, "0/−1": 3.66}, "PBEsol": {"+4/+3": 0.92, "+3/+2": 1.28, "+2/0": 2.2, "0/−1": 3.43}, "HSE06": {"+4/+3": 1.75, "+3/+2": 2.29, "+2/0": 3.36, "0/−1": 4.53}, "DD-PBE0": {"+4/+3": 2.03, "+3/+2": 2.56, "+2/0": 3.63, "0/−1": 4.8}}, "methods_agree_on": {"the_stablest_charge": true, "the_sign_from_its_crystal": true, "the_sign_from_the_free_atom": true}, "by_charge": {"−1": {"mean_from_its_crystal_eV": {"r²SCAN": 4.46, "r²SCAN+rVV10": 4.31, "PBEsol": 4.39}, "mean_from_the_free_atom_eV": {"r²SCAN": -1.81, "r²SCAN+rVV10": -2.36, "PBEsol": -3.38, "HSE06": -0.77, "DD-PBE0": -0.83}, "r²SCAN_lowest_sites": {"cell 1": {"from_its_crystal_eV": 5.06, "charge_correction_in_that_eV": 0.1, "film's_bonds_changed": "none", "neighbours_Å": "O 2.10, O 2.13, O 2.29, O 2.31, Hf 2.63, Hf 2.72, Hf 2.73, Hf 2.75, Hf 3.28", "guest's_Bader_charge_e": -0.16, "cell's_moment_μB": 1.0, "guest's_Hirshfeld_moment_μB": 0.59, "highest_filled_level": {"over_the_film's_valence_edge_eV": 3.08, "share_on_the_guest": 0.48}, "lowest_empty_level": {"over_the_film's_valence_edge_eV": 4.13, "share_on_the_guest": 0.29}, "atoms_within_3.6_Å_of_the_guest_xyz": "O -0.60 1.85 0.80; O 0.30 -1.86 -0.98; O -0.75 -0.78 2.02; O -0.88 0.75 -2.00; Hf -1.42 -2.18 0.41; Hf -2.31 1.35 -0.48; Hf 0.77 -0.28 -2.60; Hf 2.16 -1.71 0.11; Hf 0.44 1.33 2.55; O 2.68 0.15 1.18; O -2.78 -0.83 -0.82; O 2.74 -0.57 -1.59; Hf 2.94 1.36 -0.48; O 1.63 1.79 -2.23; O 1.80 2.84 0.24; O -3.20 0.54 1.29"}, "cell 2": {"charge_correction_in_that_eV": 0.07, "film's_bonds_changed": {"broken": {"Hf–O": 6}, "made": {"Hf–O": 7}}, "guest's_Bader_charge_e": -0.02, "cell's_moment_μB": 1.0, "guest's_Hirshfeld_moment_μB": 0.81, "highest_filled_level": {"over_the_film's_valence_edge_eV": 2.5, "share_on_the_guest": 0.59}, "lowest_empty_level": {"over_the_film's_valence_edge_eV": 4.25, "share_on_the_guest": 0.51}}, "cell 3": {"from_its_crystal_eV": 4.3, "charge_correction_in_that_eV": 0.12, "film's_bonds_changed": {"broken": {"Hf–O": 2}, "made": {"Hf–O": 1}}, "guest's_Bader_charge_e": -0.14, "cell's_moment_μB": 1.0, "guest's_Hirshfeld_moment_μB": 0.97, "highest_filled_level": {"over_the_film's_valence_edge_eV": 2.93, "share_on_the_guest": 0.64}, "lowest_empty_level": {"over_the_film's_valence_edge_eV": 4.38, "share_on_the_guest": 0.56}}, "cell 4": {"from_its_crystal_eV": 4.31, "charge_correction_in_that_eV": 0.1, "film's_bonds_changed": {"broken": {"Hf–O": 2}, "made": {"Hf–O": 1}}, "neighbours_Å": "O 2.13, O 2.14, O 2.44, Hf 2.58, O 2.63", "guest's_Bader_charge_e": -0.1, "cell's_moment_μB": 1.0, "guest's_Hirshfeld_moment_μB": 0.84, "highest_filled_level": {"over_the_film's_valence_edge_eV": 2.61, "share_on_the_guest": 0.74}, "lowest_empty_level": {"over_the_film's_valence_edge_eV": 4.16, "share_on_the_guest": 0.47}}}}, "0": {"mean_from_its_crystal_eV": {"r²SCAN": 3.02, "r²SCAN+rVV10": 2.87, "PBEsol": 2.91}, "mean_from_the_free_atom_eV": {"r²SCAN": -3.25, "r²SCAN+rVV10": -3.8, "PBEsol": -4.86, "HSE06": -2.51, "DD-PBE0": -2.56}, "r²SCAN_lowest_sites": {"cell 1": {"from_its_crystal_eV": 3.47, "film's_bonds_changed": "none", "neighbours_Å": "O 2.06, O 2.06, O 2.08, O 2.19, Hf 2.68, Hf 2.68", "guest's_Bader_charge_e": 0.21, "cell's_moment_μB": 0, "highest_filled_level": {"over_the_film's_valence_edge_eV": 2.24, "share_on_the_guest": 0.68}, "atoms_within_3.6_Å_of_the_guest_xyz": "O 1.41 -0.64 -1.36; O -1.04 0.26 -1.76; O 1.57 0.31 1.33; O -1.64 -0.10 1.44; Hf -0.23 -1.68 -2.03; Hf 0.14 -0.68 2.58; Hf -0.44 2.31 -1.29; Hf 2.49 -1.27 0.18; O 1.01 2.67 0.14; Hf -2.47 -1.89 0.73; O -1.43 -2.76 -0.72; O -0.22 1.43 2.88; O -0.79 -2.52 1.86; O 1.74 -2.10 2.01; O -1.86 2.83 0.45; O -3.35 -0.57 -0.54; Hf 1.54 2.35 2.15; Hf -2.39 1.62 2.09"}, "cell 3": {"from_its_crystal_eV": 2.82, "film's_bonds_changed": "none", "guest's_Bader_charge_e": 0.25, "cell's_moment_μB": 0, "highest_filled_level": {"over_the_film's_valence_edge_eV": 1.98, "share_on_the_guest": 0.7}, "atoms_within_3.6_Å_of_the_guest_xyz": "O -0.77 0.34 1.92; O -0.88 1.93 -0.17; O 0.40 -2.05 0.41; O 0.31 -0.84 -1.95; Hf -1.46 -1.67 1.36; Hf -1.74 -0.56 -1.96; O 2.07 1.36 1.09; Hf 1.59 -2.30 -1.20; Hf 0.88 2.90 0.59; O -0.85 1.20 -2.74; O -2.28 -2.05 -0.61; Hf 1.16 0.89 -2.83; O 2.16 1.91 -1.40; Hf -2.47 1.65 1.30; O -3.08 -0.34 1.36; Hf 3.38 0.46 -0.20; O 2.78 -0.54 -1.92; O 0.37 -2.09 2.87"}, "cell 4": {"from_its_crystal_eV": 2.99, "film's_bonds_changed": {"broken": {"Hf–O": 3}, "made": {"Hf–O": 2}}, "neighbours_Å": "O 1.99, O 2.06, O 2.09, O 2.12, Hf 2.58, Hf 2.68", "guest's_Bader_charge_e": 0.27, "cell's_moment_μB": 0, "highest_filled_level": {"over_the_film's_valence_edge_eV": 2.02, "share_on_the_guest": 0.66}, "atoms_within_3.6_Å_of_the_guest_xyz": "O 0.93 -1.42 -1.04; O 1.78 0.89 0.52; O -1.75 -1.06 -0.39; O -0.57 1.71 1.13; Hf -2.05 0.07 1.56; Hf 0.86 0.72 2.43; Hf 0.82 2.56 -0.33; Hf 2.60 -1.04 0.17; O -0.87 1.05 -2.46; Hf -2.58 0.19 -1.87; O 2.28 -0.91 2.26; O 1.63 2.05 -2.13; O -0.87 0.13 3.26; O -3.29 0.93 -0.01; O -2.06 -2.10 2.00"}}}, "+1": {"mean_from_its_crystal_eV": {"r²SCAN": 2.82, "r²SCAN+rVV10": 2.67, "PBEsol": 3.06}, "mean_from_the_free_atom_eV": {"r²SCAN": -3.45, "r²SCAN+rVV10": -4.0, "PBEsol": -4.71, "HSE06": -2.97, "DD-PBE0": -3.0}, "r²SCAN_lowest_sites": {"cell 1": {"from_its_crystal_eV": 3.17, "charge_correction_in_that_eV": 0.08, "film's_bonds_changed": "none", "neighbours_Å": "O 2.16, O 2.16, O 2.16, O 2.20, O 2.40, Hf 2.55", "guest's_Bader_charge_e": 0.72, "cell's_moment_μB": 1.0, "guest's_Hirshfeld_moment_μB": 0.82, "highest_filled_level": {"over_the_film's_valence_edge_eV": 1.73, "share_on_the_guest": 0.72}, "lowest_empty_level": {"over_the_film's_valence_edge_eV": 3.14, "share_on_the_guest": 0.67}, "atoms_within_3.6_Å_of_the_guest_xyz": "O -1.26 1.00 1.44; O -0.95 -1.93 -0.05; O 1.10 -1.58 -0.98; O 1.67 1.38 0.38; O -2.07 0.52 -1.10; Hf 1.13 -1.92 1.24; O -0.25 2.74 -0.58; O 0.57 -0.37 2.75; Hf 0.31 2.33 1.66; Hf -1.00 1.74 -2.28; O 3.02 -1.14 0.44; Hf -3.26 0.24 0.66; O -2.42 -1.36 2.01; O 0.98 1.81 -2.80; Hf -2.49 -1.38 -2.13; Hf -1.43 -0.18 3.28"}, "cell 3": {"from_its_crystal_eV": 2.74, "charge_correction_in_that_eV": 0.07, "film's_bonds_changed": {"broken": {"Hf–O": 1}, "made": {"Hf–O": 1}}, "guest's_Bader_charge_e": 0.62, "cell's_moment_μB": 1.0, "guest's_Hirshfeld_moment_μB": 0.87, "highest_filled_level": {"over_the_film's_valence_edge_eV": 1.65, "share_on_the_guest": 0.69}, "lowest_empty_level": {"over_the_film's_valence_edge_eV": 2.82, "share_on_the_guest": 0.69}}, "cell 4": {"from_its_crystal_eV": 2.66, "charge_correction_in_that_eV": 0.09, "film's_bonds_changed": {"broken": {"Hf–O": 1}}, "neighbours_Å": "O 2.10, O 2.15, O 2.22, O 2.26, O 2.27, Hf 2.72", "guest's_Bader_charge_e": 0.69, "cell's_moment_μB": 1.0, "guest's_Hirshfeld_moment_μB": 0.8, "highest_filled_level": {"over_the_film's_valence_edge_eV": 2.03, "share_on_the_guest": 0.76}, "lowest_empty_level": {"over_the_film's_valence_edge_eV": 3.64, "share_on_the_guest": 0.61}, "atoms_within_3.6_Å_of_the_guest_xyz": "O 0.08 0.12 2.09; O -0.40 -0.52 -2.04; O 2.05 0.72 -0.44; O -0.77 -2.10 0.31; O -2.13 0.25 0.74; Hf -1.71 2.12 -0.06; Hf 0.44 -2.31 -1.44; Hf 0.75 -2.02 1.88; O 0.06 2.85 0.57; O 2.41 -0.77 1.82; O 1.86 -2.60 0.10; O 2.27 -1.19 -2.03; Hf -1.80 -0.39 2.78; O -1.69 1.96 -2.10; Hf 3.19 -1.03 0.02; Hf 2.10 2.77 0.08"}}}, "+2": {"mean_from_its_crystal_eV": {"r²SCAN": 2.4, "r²SCAN+rVV10": 2.23, "PBEsol": 2.41}, "mean_from_the_free_atom_eV": {"r²SCAN": -3.87, "r²SCAN+rVV10": -4.44, "PBEsol": -5.36, "HSE06": -3.67, "DD-PBE0": -3.69}, "r²SCAN_lowest_sites": {"cell 1": {"charge_correction_in_that_eV": 0.21, "film's_bonds_changed": {"broken": {"Hf–O": 6}, "made": {"Hf–O": 5}}, "neighbours_Å": "O 1.99, O 2.01, O 2.04, O 2.05, O 2.09, O 2.10", "guest's_Bader_charge_e": 1.06, "cell's_moment_μB": 0, "highest_filled_level": {"over_the_film's_valence_edge_eV": 1.46, "share_on_the_guest": 0.63}}, "cell 3": {"charge_correction_in_that_eV": 0.3, "film's_bonds_changed": "none", "neighbours_Å": "O 2.04, O 2.06, O 2.12, O 2.16, O 2.21, O 2.21, Hf 2.68", "guest's_Bader_charge_e": 1.08, "cell's_moment_μB": 0, "highest_filled_level": {"over_the_film's_valence_edge_eV": 1.4, "share_on_the_guest": 0.71}, "lowest_empty_level": {"over_the_film's_valence_edge_eV": 3.68, "share_on_the_guest": 0.57}, "atoms_within_3.6_Å_of_the_guest_xyz": "O 1.77 0.40 0.94; O -1.56 -0.28 -1.31; O -1.52 1.16 0.89; O -1.09 -1.53 1.05; O 0.62 1.86 -1.01; O 1.65 -1.15 -0.91; Hf -1.43 2.01 -1.05; Hf 2.50 0.80 -1.10; Hf -1.59 -2.41 -0.88; Hf 1.44 0.99 2.77; O -0.52 0.44 3.22; Hf -2.70 -0.62 1.97; Hf 2.95 -1.37 1.07; O -0.12 -2.61 -2.35; O 1.36 -1.50 2.87; O 1.67 0.59 -3.10"}, "cell 4": {"from_its_crystal_eV": 1.77, "charge_correction_in_that_eV": 0.21, "film's_bonds_changed": {"broken": {"Hf–O": 32}, "made": {"Hf–O": 31}}, "neighbours_Å": "O 2.04, O 2.04, O 2.08, O 2.12, O 2.17, O 2.19", "guest's_Bader_charge_e": 1.13, "cell's_moment_μB": 0, "highest_filled_level": {"over_the_film's_valence_edge_eV": 1.66, "share_on_the_guest": 0.67}}}}, "+3": {"mean_from_its_crystal_eV": {"r²SCAN": 3.03, "r²SCAN+rVV10": 2.87, "PBEsol": 3.09}, "mean_from_the_free_atom_eV": {"r²SCAN": -3.24, "r²SCAN+rVV10": -3.81, "PBEsol": -4.68, "HSE06": -3.17, "DD-PBE0": -3.17}, "r²SCAN_lowest_sites": {"cell 1": {"from_its_crystal_eV": 3.4, "charge_correction_in_that_eV": 0.63, "film's_bonds_changed": {"broken": {"Hf–O": 6}, "made": {"Hf–O": 5}}, "neighbours_Å": "O 1.93, O 1.96, O 1.99, O 2.01, O 2.02, O 2.11", "guest's_Bader_charge_e": 1.42, "cell's_moment_μB": 1.0, "guest's_Hirshfeld_moment_μB": 0.73, "highest_filled_level": {"over_the_film's_valence_edge_eV": 0.73, "share_on_the_guest": 0.58}, "lowest_empty_level": {"over_the_film's_valence_edge_eV": 1.72, "share_on_the_guest": 0.63}}, "cell 2": {"charge_correction_in_that_eV": 0.69, "film's_bonds_changed": {"broken": {"Hf–O": 1}, "made": {"Hf–O": 1}}, "neighbours_Å": "O 2.00, O 2.02, O 2.07, O 2.08, O 2.09, O 2.15", "guest's_Bader_charge_e": 1.46, "cell's_moment_μB": 1.0, "guest's_Hirshfeld_moment_μB": 0.77, "highest_filled_level": {"over_the_film's_valence_edge_eV": 0.74, "share_on_the_guest": 0.64}, "lowest_empty_level": {"over_the_film's_valence_edge_eV": 1.69, "share_on_the_guest": 0.67}}, "cell 3": {"from_its_crystal_eV": 3.6, "charge_correction_in_that_eV": 0.73, "film's_bonds_changed": "none", "neighbours_Å": "O 1.98, O 2.00, O 2.05, O 2.09, O 2.17, O 2.19", "guest's_Bader_charge_e": 1.47, "cell's_moment_μB": 1.0, "guest's_Hirshfeld_moment_μB": 0.8, "highest_filled_level": {"over_the_film's_valence_edge_eV": 0.58, "share_on_the_guest": 0.64}, "lowest_empty_level": {"over_the_film's_valence_edge_eV": 1.63, "share_on_the_guest": 0.69}}, "cell 4": {"from_its_crystal_eV": 2.11, "charge_correction_in_that_eV": 0.52, "film's_bonds_changed": {"broken": {"Hf–O": 34}, "made": {"Hf–O": 33}}, "neighbours_Å": "O 1.98, O 2.02, O 2.02, O 2.04, O 2.08, O 2.12", "guest's_Bader_charge_e": 1.51, "cell's_moment_μB": 1.0, "guest's_Hirshfeld_moment_μB": 0.78, "highest_filled_level": {"over_the_film's_valence_edge_eV": 1.2, "share_on_the_guest": 0.62}, "lowest_empty_level": {"over_the_film's_valence_edge_eV": 2.14, "share_on_the_guest": 0.67}, "atoms_within_3.6_Å_of_the_guest_xyz": "O -1.60 0.53 1.05; O 1.56 -0.75 -1.05; O 1.03 0.59 1.64; O -0.18 1.67 -1.15; O -0.10 -1.89 0.88; O -1.10 -0.55 -1.72; Hf -2.18 -1.41 0.83; Hf -1.66 2.48 0.66; Hf 1.73 -2.52 0.09; Hf 0.52 -1.36 -2.73; O 2.40 2.26 -0.02; Hf 1.34 2.59 1.73; Hf -1.46 1.61 -2.76; O -3.42 -0.75 -0.71; O 2.50 -1.77 1.88"}}}, "+4": {"mean_from_its_crystal_eV": {"r²SCAN": 4.1, "r²SCAN+rVV10": 3.93, "PBEsol": 4.12}, "mean_from_the_free_atom_eV": {"r²SCAN": -2.17, "r²SCAN+rVV10": -2.74, "PBEsol": -3.65, "HSE06": -2.14, "DD-PBE0": -2.13}, "r²SCAN_lowest_sites": {"cell 1": {"from_its_crystal_eV": 4.82, "charge_correction_in_that_eV": 1.21, "film's_bonds_changed": {"broken": {"Hf–O": 6}, "made": {"Hf–O": 5}}, "neighbours_Å": "O 1.89, O 1.91, O 1.96, O 1.99, O 1.99, O 2.04", "guest's_Bader_charge_e": 1.75, "cell's_moment_μB": 2.0, "guest's_Hirshfeld_moment_μB": 1.34, "highest_filled_level": {"over_the_film's_valence_edge_eV": 0.1, "share_on_the_guest": 0.52}, "lowest_empty_level": {"over_the_film's_valence_edge_eV": 0.89, "share_on_the_guest": 0.59}, "atoms_within_3.6_Å_of_the_guest_xyz": "O -0.36 0.61 -1.76; O -0.08 -1.72 -0.82; O -1.79 0.77 0.27; O 1.88 -0.53 0.37; O 0.56 1.87 0.40; O -0.11 -0.97 1.79; Hf -2.18 -0.85 1.64; Hf 0.97 2.26 -1.71; Hf -0.99 2.25 1.80; Hf 1.81 -0.16 2.45; Hf 1.42 -2.73 0.27; Hf 0.75 -1.01 -2.85; O 2.00 0.70 -2.52; O 0.43 1.36 3.02; O -2.77 -2.01 0.00; O 2.44 -1.75 -1.70; Hf -2.54 2.00 -1.32; Hf 3.42 0.10 -1.11"}, "cell 2": {"charge_correction_in_that_eV": 1.05, "film's_bonds_changed": {"broken": {"Hf–O": 17}, "made": {"Hf–O": 17}}, "neighbours_Å": "O 1.92, O 1.94, O 1.98, O 1.98, O 2.00, O 2.07", "guest's_Bader_charge_e": 1.83, "cell's_moment_μB": 2.0, "guest's_Hirshfeld_moment_μB": 1.39, "highest_filled_level": {"over_the_film's_valence_edge_eV": 0.48, "share_on_the_guest": 0.53}, "lowest_empty_level": {"over_the_film's_valence_edge_eV": 1.43, "share_on_the_guest": 0.64}}, "cell 3": {"from_its_crystal_eV": 4.92, "charge_correction_in_that_eV": 1.3, "film's_bonds_changed": {"broken": {"Hf–O": 6}, "made": {"Hf–O": 4}}, "neighbours_Å": "O 1.88, O 1.98, O 2.02, O 2.08, O 2.14, O 2.15", "guest's_Bader_charge_e": 1.89, "cell's_moment_μB": 2.0, "guest's_Hirshfeld_moment_μB": 1.49, "highest_filled_level": {"over_the_film's_valence_edge_eV": 0.43, "share_on_the_guest": 0.63}, "lowest_empty_level": {"over_the_film's_valence_edge_eV": 1.39, "share_on_the_guest": 0.67}}, "cell 4": {"from_its_crystal_eV": 2.85, "charge_correction_in_that_eV": 0.97, "film's_bonds_changed": {"broken": {"Hf–O": 35}, "made": {"Hf–O": 33}}, "neighbours_Å": "O 1.95, O 1.96, O 1.98, O 1.98, O 1.99, O 2.10", "guest's_Bader_charge_e": 1.84, "cell's_moment_μB": 2.0, "guest's_Hirshfeld_moment_μB": 1.42, "highest_filled_level": {"over_the_film's_valence_edge_eV": 0.63, "share_on_the_guest": 0.56}, "lowest_empty_level": {"over_the_film's_valence_edge_eV": 1.54, "share_on_the_guest": 0.62}}}}}, "doubts": ["Some of these results are doubtful; see the notes after them."], "notes_on_the_results": {"doubts": ["At charge −1 in cell 3, the film ends 0.08 eV lower in r²SCAN once the guest is taken out again, and that gain isn't counted.", "At charge +4, the cells' sites rank quite differently in PBEsol than in r²SCAN, so the mean there is probably too high, and its levels unsure."]}, "run_times": ["the guest's starting places, by geometry alone, 4 runs: 5 to 6 s each on 4 vCPUs (AMD EPYC).", "relaxations with a learned potential, and not DFT, 48 runs (109 atoms): 4 to 25 s each on one shared H100.", "relaxations at each charge, in r²SCAN at the searches' cutoff, in our DFT code, 4 runs (109 atoms): 370 to 425 s each on one H200.", "relaxations at each charge, in r²SCAN at the searches' cutoff, in our DFT code, 20 runs (109 atoms): 1,081 to 6,013 s each on 4 vCPUs (AMD EPYC, AMD EPYC 9755).", "single points in r²SCAN, then r²SCAN+rVV10, then PBEsol, with the search for lower states, in our DFT code, 28 runs (108 to 109 atoms): 116 to 866 s each on 8 vCPUs (AMD EPYC, AMD EPYC 9755, Intel Xeon).", "single points in HSE06, then DD-PBE0, with the search for lower states, in our DFT code, 22 runs (108 to 109 atoms): 16 to 67 s each on one H200.", "relaxations of the film with the guest taken out, in r²SCAN at the searches' cutoff, in our DFT code, 7 runs (108 atoms): 420 to 1,025 s each on 4 vCPUs (AMD EPYC, AMD EPYC 9755).", "single points in r²SCAN, with the search for lower states, in our DFT code, 7 runs (108 atoms): 179 to 467 s each on 8 vCPUs (AMD EPYC, AMD EPYC 9755).", "single points in HSE06, then DD-PBE0, with the search for lower states, in our DFT code, 6 runs (109 atoms): 45 to 68 s each on one H100.", "the free atom in r²SCAN, in our DFT code (1 atoms): 29 s on 8 vCPUs (AMD EPYC).", "the free atom in r²SCAN+rVV10, in our DFT code (1 atoms): 34 s on 8 vCPUs (AMD EPYC).", "the free atom in PBEsol, in our DFT code (1 atoms): 9 s on 8 vCPUs (AMD EPYC).", "the free atom in HSE06, in our DFT code (1 atoms): 70 s on 8 vCPUs (AMD EPYC).", "the free atom in DD-PBE0, in our DFT code (1 atoms): 77 s on 8 vCPUs (AMD EPYC).", "the guest's own crystal, relaxed in r²SCAN, in our DFT code (2 atoms): 16 s on 8 vCPUs (AMD EPYC).", "the guest's own crystal, relaxed in r²SCAN+rVV10, in our DFT code (2 atoms): 17 s on 8 vCPUs (AMD EPYC).", "the guest's own crystal, relaxed in PBEsol, in our DFT code (2 atoms): 9 s on 8 vCPUs (AMD EPYC)."]}